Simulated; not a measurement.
{"formula": "U3Ni4Si4", "space_group": "Immm", "property": "electric field gradients and quadrupole couplings", "method": {"name": "r²SCAN", "program": "our DFT code", "known_error": "In our tests on 74 crystals, none a known magnet or with a U, 83 quadrupole couplings lay typically 10% from the measured ones, but small ones can be far off, and in four salts with nearly degenerate d orbitals Fe's Mössbauer splittings were mostly 1.6 to 3 times too large."}, "notes": ["The gradients are for atoms at rest. Vzz is the tensor's principal value of largest size. A coupling is the size of eQVzz/h, for the isotope's tabulated quadrupole moment Q (Stone, IAEA, INDC(NDS)-0833, 2021). A site's number counts its element's sites in the structure's order.", "Spin–orbit coupling is left out, which can move the gradients at and beside U. In our tests it moved some heavy elements' by next to nothing, and Bi's in Bi₂Se₃ by over half.", "The gradients are those of the magnetic state, whose order, uneven filling of the orbitals or slight distortion can give a site a gradient or an asymmetry that the structure's symmetry forbids. Where it makes a site's atoms differ, the largest is given. An NQR line leaves out the hyperfine field of that order, which would split it.", "The remaining notes are on the crystal's structure and ground state.", "A partly filled 5f shell has several states in r²SCAN, and a calculation can end in one that is up to 0.1 eV per atom above the lowest, with another gap and another ranking of the magnetic orders. In our tests, r²SCAN's volumes for metals with moments on uranium ran from 4% too small to 7% too large.", "DFT can miss strong correlation in the 5f bands of uranium, so the real states at the Fermi level may be quite different.", "r²SCAN can give a metal moments that are too large, or that the real one lacks, and can choose the wrong order."], "caution": "Some of these results are doubtful; see the notes after them.", "structure": {"cell": {"a": 3.981, "b": 3.995, "c": 22.959}, "sites": [["U", "2a", 0, 0, 0], ["U", "4j", 0.5, 0, 0.3497], ["Ni", "4i", 0, 0, 0.2493], ["Ni", "4j", 0.5, 0, 0.0978], ["Si", "4i", 0, 0, 0.4485], ["Si", "4j", 0.5, 0, 0.1979]], "relaxed_in": "r²SCAN", "starting_structure": "a calculated one from the Materials Project"}, "values": {"sites": {"U1": {"Vzz_1e21_V_per_m2": null}, "U2": {"Vzz_1e21_V_per_m2": null}, "Ni1": {"Vzz_1e21_V_per_m2": -0.69, "asymmetry": 0.47, "Vzz_axis": "at 19° to its shortest bond (to Si)", "isotope": "61Ni", "quadrupole_coupling_size_MHz": 2.7, "highest_NQR_line_MHz": 1.4}, "Ni2": {"Vzz_1e21_V_per_m2": 4.36, "asymmetry": 0.46, "Vzz_axis": "at 86° to its shortest bond (to Si)", "isotope": "61Ni", "quadrupole_coupling_size_MHz": 17.1, "highest_NQR_line_MHz": 8.84}, "Si1": {"Vzz_1e21_V_per_m2": -2.07, "asymmetry": 0.97}, "Si2": {"Vzz_1e21_V_per_m2": 0.42, "asymmetry": 0.77}}}, "ground_state": {"method": "r²SCAN", "program": "our DFT code", "energy_above_hull_meV_per_atom": 36, "magnetic_order": "antiferromagnetic"}, "notes_on_the_results": {"notes": ["In 10²¹ V/m², Vzz comes out as +12.2 (asymmetry 0.59) at U1 and −9.38 (asymmetry 0.48) at U2. That isn't given as a value, since the f shell may be partly filled, and this calculation can't be relied on for which of its orbitals are filled.", "By Löwdin's projections, Ni1's d orbitals hold 8.84 electrons, and dxy + dx²−y² − (dxz + dyz)/2 − dz² is −0.01, with z along the axis of Vzz; Ni2's d orbitals hold 8.79 electrons, and dxy + dx²−y² − (dxz + dyz)/2 − dz² is −0.06, with z along the axis of Vzz. These counts move charge from anions to cations, so they compare only between sites with like neighbours, and to about 0.03 electron. A positive imbalance makes Vzz more positive, but uneven p orbitals, which aren't counted, often outweigh it.", "The gradient at Ni1 and Ni2 is less sure than the known error says. In our repeats of gradients over 0.3 × 10²¹ V/m² that passed our other checks, our DFT code's and VASP's sizes differed by over a quarter at 17 of 48 sites of Ni and 12 of 44 of Ir, against 4% of all others.", "At Si1 and Si2, a coarser mesh of k-points may change the gradient by up to a quarter, or by 0.04 × 10²¹ V/m² where it is small.", "Where the asymmetry is near 1, Vzz's sign and axis say little.", "The remaining notes are on the crystal's structure and ground state.", "The ground state's moments on uranium are the spins alone, without the orbital moments that spin–orbit coupling brings. The real moments on uranium, and their order, may be quite different, and in many such metals they vanish.", "In its magnetic order, a distortion shifts atoms by up to 0.06 Å, which is averaged out in the structure that is given."]}, "run_times": {"this_property": ["Our DFT code, r²SCAN single point with electric field gradients, with its SCF unconverged (22 atoms, 640 k-points, spin-polarised): 18 min on 16 vCPUs (Intel Xeon).", "Our DFT code, r²SCAN single point with electric field gradients, 2 runs (22 atoms, spin-polarised): 7.3 min (640 k-points) and 48 min (315 k-points) on 16 vCPUs (AMD EPYC).", "Our DFT code, r²SCAN single point (22 atoms, 315 k-points, spin-polarised): 40 min on 16 vCPUs (AMD EPYC).", "Together these used 30 vCPU-hours."]}}